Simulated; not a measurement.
{"formula": "Sc7Mg2Co2", "space_group": "Imm2", "property": "electric field gradients and quadrupole couplings", "method": {"name": "r²SCAN", "program": "dft", "known_error": "In our tests on 74 crystals, none a known magnet or with a U, 83 quadrupole couplings lay typically 10% from the measured ones, but small ones can be far off, and in four salts with nearly degenerate d orbitals Fe's Mössbauer splittings were mostly 1.6 to 3 times too large."}, "notes": ["The gradients are for atoms at rest. Vzz is the tensor's principal value of largest size. A coupling is the size of eQVzz/h, for the isotope's tabulated quadrupole moment Q (Stone, IAEA, INDC(NDS)-0833, 2021). A site's number counts its element's sites in the structure's order.", "The gradients are those of the magnetic state, whose order, uneven filling of the orbitals or slight distortion can give a site a gradient or an asymmetry that the structure's symmetry forbids. Where it makes a site's atoms differ, the largest is given. An NQR line leaves out the hyperfine field of that order, which would split it.", "The remaining notes are on the crystal's structure and ground state.", "r²SCAN puts the magnetic metals Cr, Fe and Co too low in energy beside many of their compounds, so one that has been made can seem unstable, most of all where that element is among its competing phases.", "r²SCAN can give a metal moments that are too large, or that the real one lacks, and can choose the wrong order."], "caution": "Some of these results are doubtful; see the notes after them.", "structure": {"cell": {"a": 3.198, "b": 15.284, "c": 9.868}, "sites": [["Sc", "2a", 0, 0, 0], ["Sc", "4d", 0, 0.1792, 0.4698], ["Sc", "4d", 0, 0.3372, 0.6697], ["Sc", "4d", 0, 0.3503, 0.2812], ["Mg", "2a", 0, 0, 0.6287], ["Mg", "2b", 0, 0.5, 0.8493], ["Co", "4d", 0, 0.1856, 0.9734]], "relaxed_in": "r²SCAN", "starting_structure": "a calculated one from the Alexandria database"}, "values": {"sites": {"Sc1": {"Vzz_1e21_V_per_m2": -5.44, "asymmetry": 0.16, "Vzz_axis": "along b (towards a neighbouring Co)", "isotope": "45Sc", "quadrupole_coupling_size_MHz": 29.0, "highest_NQR_line_MHz": 6.19}, "Sc2": {"Vzz_1e21_V_per_m2": -2.35, "asymmetry": 0.15, "Vzz_axis": "along b", "isotope": "45Sc", "quadrupole_coupling_size_MHz": 12.5, "highest_NQR_line_MHz": 2.67}, "Sc3": {"Vzz_1e21_V_per_m2": -2.08, "asymmetry": 0.57, "Vzz_axis": "at 42° to its shortest bond (to Co)", "isotope": "45Sc", "quadrupole_coupling_size_MHz": 11.1, "highest_NQR_line_MHz": 2.29}, "Sc4": {"Vzz_1e21_V_per_m2": 2.03, "asymmetry": 0.65, "Vzz_axis": "at 83° to its shortest bond (to Co)", "isotope": "45Sc", "quadrupole_coupling_size_MHz": 10.8, "highest_NQR_line_MHz": 2.21}, "Mg1": {"Vzz_1e21_V_per_m2": -1.46, "asymmetry": 0.57, "isotope": "25Mg", "quadrupole_coupling_size_MHz": 7.02, "highest_NQR_line_MHz": 2.0}, "Mg2": {"Vzz_1e21_V_per_m2": -1.32, "asymmetry": 0.37, "isotope": "25Mg", "quadrupole_coupling_size_MHz": 6.33, "highest_NQR_line_MHz": 1.85}, "Co": {"Vzz_1e21_V_per_m2": -4.5, "asymmetry": 0.8, "isotope": "59Co", "quadrupole_coupling_size_MHz": 45.7, "highest_NQR_line_MHz": 9.11}}}, "ground_state": {"method": "r²SCAN", "program": "dft", "energy_above_hull_meV_per_atom": 121, "magnetic_order": "ferrimagnetic"}, "notes_on_the_results": {"notes": ["At Mg1, Mg2 and Co, a coarser mesh of k-points may change the gradient by up to a quarter, or by 0.04 × 10²¹ V/m² where it is small.", "Where the asymmetry is near 1, Vzz's sign and axis say little."]}, "run_times": {"this_property": ["r²SCAN single point with electric field gradients, 2 runs (11 atoms, spin-polarised): 84 s (384 k-points) and 1.9 min (900 k-points) on 16 vCPUs (AMD EPYC)."]}}